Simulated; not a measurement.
{"formula": "Ca5Bi3F", "space_group": "I4/mcm", "property": "point defect", "of": {"defect": "F on Bi's site", "site": ["Bi", "8h", 0.3429, 0.8429, 0]}, "method": {"name": "r²SCAN+rVV10 supercell at one k-point, searched from several starting structures in PBEsol, relaxed in VASP, given its energies by single points in our DFT code, corrected for its size, and set against HSE06's band edges", "program": "VASP 6.6.1 for the supercells' structures, with our DFT code for their energies, our DFT code for the band edges and the permittivity, and pydefect 0.10.1 for the correction", "known_error": "This sort of defect wasn't checked systematically, but donors' levels deeper than 0.1 eV were 0.4 eV from measured ones on average, and anion vacancies' 0.6 eV; formation energies were 0.5 eV off for Schottky and Frenkel pairs, nearly all in halides, and a like calculation of neutral oxygen vacancies was 0.8 eV off. All those tests but the oxygen vacancies' had VASP's energies for the supercells, and not our DFT code's. The cells weren't relaxed again in our DFT code, which would usually change the energies only slightly."}, "notes": ["Charges from +2 to 0 were calculated, in a supercell of 72 atoms whose images lie 12.2 Å apart. There, at one mean-value k-point, away from Γ, VASP relaxed 13 defect structures with PBEsol, and then, with r²SCAN+rVV10, the best at each charge that the defect held. A relaxation stops, often at its first step in the second functional, once it is predicted to gain under 4 meV more in the first or 8 meV in the second, and that gain is counted. One that runs out of steps may have up to 50 meV left. The size correction (after Kumagai and Oba) uses a static permittivity of 18 to 25 by axis, from our DFT code's perturbation theory with r²SCAN. That functional gives this crystal a direct gap of only 0.48 eV, so the permittivity is a rough one, from a coarse k-mesh that avoids the points of high symmetry. Of two sites it is on the one that is lowest at a charge of +2, by 1.14 eV in PBEsol. Its other charges were started only there, and on another site its levels may differ.", "F₂ is taken as no richer than at 1000 K and 1 bar, and all else is at 0 K.", "The remaining notes are on the crystal's structure and ground state.", "Without spin–orbit coupling, the gap in r²SCAN+rVV10 of a compound of Pb, Bi or Po can be far wider than the real one, as it is in PbTe and Bi₂Te₃.", "With spin–orbit coupling a gap in r²SCAN+rVV10 is usually too narrow, so it needn't be nearer the real one than the gap without."], "caution": "Some of these results are doubtful; see the notes after them.", "structure": {"cell": {"a": 8.601, "c": 13.937}, "sites": [["Ca", "4c", 0, 0, 0], ["Ca", "16l", 0.1466, 0.6466, 0.1421], ["Bi", "4a", 0, 0, 0.25], ["Bi", "8h", 0.3429, 0.8429, 0], ["F", "4b", 0, 0.5, 0.25]], "relaxed_in": "r²SCAN+rVV10", "starting_structure": "a guess, made by putting other elements into another crystal's structure, and relaxing or resizing it with learned potentials"}, "values": {"host_band_gap_eV": 0.42, "stable_charges": [2, 0], "further_charges_may_be_stable": true, "transition_levels": [{"charges": "+2/0", "above_valence_band_eV": 0.28, "below_conduction_band_eV": 0.14}], "formation_energy_with_fermi_level_at_valence_band_top_eV": {"+2": 0.85, "0": 1.41}, "formation_energy_with_fermi_level_in_mid_gap_eV": 1.27, "growth_for_these_energies": {"favours_the_defect": "most", "chemical_potentials_from_elements_at_0_K_eV": {"F": -6.18, "Bi": -1.96}, "in_equilibrium_with": ["solid CaF₂ from the Materials Project", "solid Ca₅Bi₃ from the Materials Project"]}, "opposite_growth": {"chemical_potentials_from_elements_at_0_K_eV": {"F": -5.7, "Bi": -0.33}, "in_equilibrium_with": ["solid Ca₅Bi₄ from our own calculations"], "adds_to_formation_energy_eV": 1.15}}, "ground_state": {"method": "r²SCAN+rVV10", "program": "our DFT code", "energy_above_hull_meV_per_atom": 0, "magnetic_order": "none"}, "notes_on_the_results": {"notes": ["Aligned by the mean electrostatic potential, HSE06's valence-band top lies 0.10 eV below r²SCAN+rVV10's, and its conduction-band bottom 0.09 eV below r²SCAN+rVV10's, whose gap is 0.41 eV with the supercell's settings. Spin–orbit coupling is left out, and may narrow that gap by up to about 1 eV. Unless it is said below, a deep level stays put while those edges move, so its depth changes by that edge's shift.", "The formation energies and levels are from single points in our DFT code with r²SCAN+rVV10, at the same k-point, on the structures that VASP relaxed: the perfect cell's and the defect's at charges of +2, +1 and 0. The elements' energies are our DFT code's too, as the chemical potentials are. The structures, the spins and the orbitals that decide which states count are VASP's. So are r²SCAN's own gap and band edges above.", "The level (+2/0) takes more than one electron at once (negative U), and there the charge +1 lies 0.12 eV higher by a hydrogen-like estimate.", "At a charge of +2, it has 3 Ca at 2.29 to 2.33 Å, where Bi had 8 Ca at 3.10 to 3.28 Å (of which 5 Ca are now 3.79 to 4.60 Å away), and lies 1.3 Å off the site. At a charge of 0, it has 4 Ca at 2.26 to 2.41 Å and 1 F at 2.41 Å, where Bi had 8 Ca at 3.10 to 3.28 Å (of which 5 Ca are now 4.16 to 5.17 Å away), and lies 2.5 Å off the site.", "No run was made at a negative charge, since the search stops where PBEsol shows no level of the defect's own for more electrons, so such a state isn't ruled out. That near the valence-band top, and at so high a charge, (+2/0) may not lie in the gap at all, given the error of the correction for the cell's size.", "At a charge of 0 it has moved so far that it is really an interstitial beside a vacancy. Only the nearest neighbours are listed, so longer bonds may be left out."]}, "run_times": {"this_property": ["Our DFT code, r²SCAN single point, 2 runs (18 atoms): 12 s (16 k-points) and 19 s (75 k-points) on 4 vCPUs (AMD EPYC).", "Our DFT code, r²SCAN single point with band energies (18 atoms, 75 k-points, bands at 49 k-points): 19 s on 16 vCPUs (AMD EPYC).", "Our DFT code, r²SCAN single point with band energies (18 atoms, 75 k-points, bands at 3 k-points): 18 s on 4 vCPUs (AMD EPYC).", "Our DFT code, HSE06 single point with band energies (18 atoms, 32 k-points, bands at 1 k-point): 2.6 min on 16 vCPUs (AMD EPYC).", "Our DFT code, r²SCAN single point with band energies (18 atoms, 75 k-points, bands at 4 k-points): 16 s on 4 vCPUs (AMD EPYC).", "Our DFT code, r²SCAN DFPT permittivity and Born charges with their ground state (18 atoms, 16 k-points): 2.9 min on 16 vCPUs (AMD EPYC).", "Our DFT code, r²SCAN DFPT Γ-point phonons with their ground state (18 atoms, 16 k-points): 18 min on 16 vCPUs (AMD EPYC).", "pydefect, finite-size charge corrections, 10 runs: 2 to 3 s each on 4 vCPUs, summing to 24 s.", "Our DFT code, r²SCAN+rVV10 single point, 4 runs (72 atoms, 1 k-point): from 2.4 min to 5.1 min (spin-polarised, charged cell) on 4 vCPUs (Intel Xeon), summing to 12 min.", "Our DFT code, r²SCAN+rVV10 single point with band energies (18 atoms, 75 k-points, bands at 4 k-points): 39 s on 4 vCPUs (Intel Xeon).", "Its runs, timed or not, include those on the perfect crystal, and any on an element, but not those behind its hull of competing phases."]}}